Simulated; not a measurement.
{"formula": "W3Se4S2", "space_group": "P-6m2", "property": "point defect", "of": {"defect": "interstitial H"}, "method": {"name": "HSE06 supercell at one k-point, with the atoms held where r²SCAN+rVV10 left them after a search in PBEsol, and corrected for its size", "program": "VASP 6.6.1, with our DFT code for the band gap and the permittivities, and pydefect 0.10.1 for the correction"}, "notes": ["Charges from +1 to −1 were calculated, in a supercell of 81 atoms whose images lie 9.8 Å apart. There, at one mean-value k-point, away from Γ, VASP relaxed 13 defect structures with PBEsol, and then, with r²SCAN+rVV10, the best at each charge that the defect held. A relaxation stops, often at its first step in the second functional, once it is predicted to gain under 4 meV more in the first or 8 meV in the second, and that gain is counted. One that runs out of steps may have up to 50 meV left. The size correction (after Kumagai and Oba) uses a static permittivity of 5.3 to 13.9 by axis.", "Only its likeliest places were calculated, so a lower one may have been missed. Only the nearest neighbours are listed, so longer bonds may be left out.", "A shallow level's depth isn't the hybrid's own, since the model takes its mass and permittivity from the study in r²SCAN.", "The remaining notes are on the crystal's structure and ground state.", "With spin–orbit coupling a gap in r²SCAN+rVV10 is usually too narrow, so it needn't be nearer the real one than the gap without."], "caution": "Some of these results are doubtful; see the notes after them.", "structure": {"cell": {"a": 3.253, "c": 20.001}, "sites": [["W", "1a", 0, 0, 0], ["W", "2h", "1/3", "2/3", 0.3197], ["Se", "2g", 0, 0, 0.2356], ["Se", "2g", 0, 0, 0.4038], ["S", "2h", "1/3", "2/3", 0.0768]], "relaxed_in": "r²SCAN+rVV10", "starting_structure": "a calculated one from the Alexandria database"}, "values": {"host_band_gap_eV": 1.07, "stable_charges": [1, 0], "transition_levels": [{"charges": "+1/0", "above_valence_band_eV": 1.02, "below_conduction_band_eV": 0.06, "kind": "shallow donor"}]}, "ground_state": {"method": "r²SCAN+rVV10", "program": "our DFT code", "energy_above_hull_meV_per_atom": 21, "magnetic_order": "none"}, "notes_on_the_results": {"notes": ["The perfect crystal gains by a distortion that a defect or a carrier set off in another calculation, so it is probably unstable at 0 K, and these numbers are for the undistorted form.", "VASP then ran HSE06 on four of the defect's structures and on the perfect cell, with the atoms held. Those are the states that were stable in r²SCAN or might become so, and the hybrid hasn't tested any other charge. The valence-band top is the perfect cell's highest level, moved by r²SCAN's step from its k-point to the true top, and the gap of 1.1 eV is HSE06's by our DFT code. These values leave out spin–orbit coupling, which narrows the ground state's gap by 0.14 eV.", "As the Fermi level rises through the gap, the defect's charge goes from +1 to 0. (+1/0) is shallow: no deeper state of its electron was found, and a hydrogen-like model with a calculated band mass of 0.43 free-electron masses binds it by roughly 0.058 eV. No negative state was found to be stable in the gap (though the crossing (+1/−1) lies only 0.01 eV inside the conduction band).", "Counting from the valence-band top, the study from r²SCAN+rVV10's energies, in the same gap, has (+1/−1) at 0.97 eV.", "At a charge of +1, it has 1 S at 1.36 Å.", "In r²SCAN+rVV10 the lowest state at a charge of −1 came from the proton's own structure, and lies 0.34 eV below the best from the other starting structures. From +1 to that state the H stays bonded to S, and one W–S bond lengthens from 2.41 to 2.81 Å.", "The remaining notes are on the crystal's structure and ground state.", "At its size, the gap in r²SCAN+rVV10 is typically 20 to 40% too narrow, by our tests, and can be under half the real one."], "on_the_method": {"known_error": "This sort of defect wasn't checked systematically, but donors' levels deeper than 0.1 eV were 0.3 eV from measured ones on average, and anion vacancies' 0.5 eV."}}, "run_times": {"this_property": ["Our DFT code, r²SCAN single point, 2 runs (9 atoms): 12 s (98 k-points) and 19 s (288 k-points) on 4 vCPUs (AMD EPYC).", "Our DFT code, r²SCAN single point with band energies, 3 runs (9 atoms, 200 k-points): from 18 s (bands at 6 k-points) to 24 s (bands at 79 k-points) on 4 vCPUs (AMD EPYC), summing to 65 s.", "Our DFT code, HSE06 single point with band energies (9 atoms, 128 k-points, bands at 3 k-points): 1.8 min on 16 vCPUs (Intel Xeon).", "Our DFT code, HSE06 single point (9 atoms, 128 k-points): 55 s on 16 vCPUs (Intel Xeon).", "Our DFT code, r²SCAN single point with band energies (9 atoms, 162 k-points, bands at 4 k-points): 13 s on 4 vCPUs (Intel Xeon).", "Our DFT code, r²SCAN DFPT Γ-point phonons, permittivity and Born charges with their ground state (9 atoms, 200 k-points, further k-points of its own for the field's response): 65 s on 16 vCPUs (Intel Xeon).", "pydefect, finite-size charge corrections, 20 runs: 2 to 3 s each on 4 vCPUs, summing to 50 s.", "Its runs, timed or not, include those on the perfect crystal, and the semilocal search for the defect's structures."]}}